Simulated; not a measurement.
{"formula": "Ca6N3IBr2", "space_group": "P-3m1", "property": "spin–orbit splittings at the band edges", "method": {"name": "r²SCAN with spin–orbit coupling", "program": "dft", "known_error": "In our tests on 11 semiconductors with no atom heavier than tellurium, r²SCAN's split-off energies were typically 5% under the measured ones (in Carrier and Wei, arXiv:cond-mat/0403409), while its gaps are usually too narrow, and its spin splittings have had only one test against measurement (Sakano et al., arXiv:1205.3005)."}, "notes": ["The bands, and so the gap, were made self-consistent with spin–orbit coupling, with no atom moved.", "The crystal has an inversion, which with time reversal keeps every level twofold, so no band's spins are split.", "The remaining notes are on the crystal's structure and ground state.", "The gap in r²SCAN is typically 20 to 30% too narrow, by our tests.", "With spin–orbit coupling a gap in r²SCAN is usually too narrow, so it needn't be nearer the real one than the gap without."], "structure": {"cell": {"a": 3.738, "c": 20.975}, "sites": [["Ca", "2c", 0, 0, 0.268], ["Ca", "2d", "1/3", "2/3", 0.0575], ["Ca", "2d", "1/3", "2/3", 0.6171], ["N", "1a", 0, 0, 0], ["N", "2d", "1/3", "2/3", 0.3253], ["I", "1b", 0, 0, 0.5], ["Br", "2d", "1/3", "2/3", 0.8373]], "relaxed_in": "r²SCAN", "starting_structure": "a calculated one, made by putting other elements into a structure from the Materials Project or the Crystallography Open Database and relaxing it with the learned potential PET-OMat"}, "values": {"r²SCAN_gap_without_the_coupling_eV": 2.74, "r²SCAN_gap_with_the_coupling_eV": 2.57, "valence_top_at": "Γ", "conduction_bottom_at": "M", "valence_spin_splitting_meV": 0, "valence_spin_splitting_coefficient_α_eV_Å": 0, "conduction_spin_splitting_meV": 0, "conduction_spin_splitting_coefficient_α_eV_Å": 0}, "ground_state": {"method": "r²SCAN", "program": "dft", "energy_above_hull_meV_per_atom": 4, "magnetic_order": "none"}, "notes_on_the_results": {"notes": ["Without the coupling, neither edge is a threefold level that lies clear of the other bands, so no split-off energy is given."]}, "run_times": {"this_property": ["r²SCAN+SOC single point with band energies (12 atoms, 36 k-points, with a search for the band edges over many further k-points): 17 s on 16 vCPUs (Intel Xeon)."]}}